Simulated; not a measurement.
{"formula": "C4H4CdN6S4", "space_group": "C2/c", "property": "band gap under pressure", "method": {"name": "r²SCAN+rVV10, from cells of slightly less and more volume with the shape and atoms relaxed, at 0 K", "program": "dft", "known_error": "In our tests of r²SCAN on nine mostly stiff crystals without moments, the gap's dE/d ln V was on average 1.0 eV from the measured one and its dE/dP 7 meV per GPa, though a soft crystal's error per GPa can be many times that."}, "notes": ["Its molecules, chains or layers are only weakly bound to one another, so the modulus, and any slope per GPa, is rough.", "The remaining notes are on the crystal's structure and ground state.", "The gap in r²SCAN+rVV10 is typically 20 to 30% too narrow, by our tests."], "structure": {"cell": {"a": 12.344, "b": 10.803, "c": 7.709, "beta": 93.05}, "sites": [["Cd", "4e", 0, 0.0816, 0.25], ["C", "8f", 0.1115, 0.3789, 0.6273], ["C", "8f", 0.1241, 0.1576, 0.58], ["N", "8f", 0.0543, 0.3411, 0.4874], ["N", "8f", 0.0631, 0.2169, 0.4632], ["N", "8f", 0.117, 0.4964, 0.6786], ["H", "8f", 0.0611, 0.4417, 0.1274], ["H", "8f", 0.1635, 0.4811, 0.2856], ["S", "8f", 0.1497, -0.001, 0.0668], ["S", "8f", 0.1789, 0.2578, 0.7397]], "relaxed_in": "r²SCAN+rVV10", "starting_structure": "a measured one from the Crystallography Open Database"}, "values": {"gap_slope_with_pressure_meV_per_GPa": -117, "gap_slope_with_log_volume_eV": 2.37, "least_direct_gap_slope_with_log_volume_eV": 2.05, "hydrostatic_bulk_modulus_GPa": 20.3}, "ground_state": {"method": "r²SCAN+rVV10", "program": "dft", "energy_above_hull_meV_per_atom": 215, "band_gap_eV": 2.84, "magnetic_order": "none"}, "notes_on_the_results": {"notes": ["With 2% less and more volume (steps of 0.02 in ln V), and the shape and atoms relaxed, the pressure changes by +0.44 and −0.38 GPa, which is a bulk modulus of 20.3 GPa. Each 1% of volume changes a by 0.49%, b by 0.15% and c by 0.36%, and the angles too.", "The r²SCAN+rVV10 gap changes by −49 meV when squeezed and by +46 meV when stretched, so dE/d ln V is 2.37 eV and dE/dP is −116.5 meV per GPa.", "The least direct gap changes by −42 meV when squeezed and by +40 meV when stretched, so its dE/d ln V is 2.05 eV and its dE/dP is −100.6 meV per GPa."]}, "run_times": {"this_property": ["r²SCAN+rVV10 relaxation in a fixed cell, 7 runs (38 atoms, 80 k-points): from 16 s (1 step) to 65 s (7 steps) on 16 vCPUs, summing to 4.1 min.", "r²SCAN+rVV10 single point with band energies, 3 runs (38 atoms, 24 k-points, bands at 38 k-points): 10 to 24 s each on 16 vCPUs, summing to 50 s.", "Together these used 79 vCPU-minutes."]}}